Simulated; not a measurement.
{"formula": "Ca4ZnSn2", "space_group": "R-3m", "property": "relaxed structure and formation energy", "method": {"name": "r²SCAN", "program": "dft", "known_error": "On alloys and other crystals with few anions or none in our tests, it missed measured formation enthalpies by 0.05 eV per atom and volumes by 1.5% on average. Its competing phases and elements may have used any of our builds. Put on one zero, their energies agreed within 0.13 meV per atom in nine of ten, but about one magnetic run in fifty ended in another state."}, "notes": ["A learned potential took the relaxation's first steps, and DFT finished it. No distortion of lower symmetry was looked for, except any that an order of spins or orbitals brings, so the crystal may be unstable against one.", "The values with spin–orbit coupling rest on a further run, with no atom moved. All the others leave it out.", "The hull is built from a list of measured and predicted phases of these elements, in the same method. Most of those were relaxed by a learned potential and then loosely by DFT, which in a few left the potential's cell as it was.", "The states at the Fermi level are averaged over about 0.1 eV.", "A label such as Ca1 counts that element's sites, in the structure's order.", "The formation energy is relative to fcc Ca, hcp Zn and grey Sn.", "Our list of phases has no other structure of this formula, so none was compared.", "r²SCAN puts grey tin, the reference for Sn, about 0.1 eV per atom too far below white tin, the metal (against the real difference in Mehl et al., arXiv:2010.07168). So a metal's formation energy can be about 0.1 eV too high for each Sn atom, as our fit to measured intermetallics also finds, with a wide scatter. That changes its energy above the hull only where elemental Sn is a competing phase."], "structure": {"cell": {"a": 5.335, "c": 26.083}, "sites": [["Ca", "6c", 0, 0, 0.1237], ["Ca", "6c", 0, 0, 0.3739], ["Zn", "3a", 0, 0, 0], ["Sn", "6c", 0, 0, 0.2488]], "relaxed_in": "r²SCAN", "before_relaxation": {"source": "a calculated one from the Alexandria database", "space_group": "R-3m", "cell": {"a": 5.354, "c": 26.136}, "sites": [["Ca", "6c", 0, 0, 0.1241], ["Ca", "6c", 0, 0, 0.3744], ["Zn", "3a", 0, 0, 0], ["Sn", "6c", 0, 0, 0.249]]}}, "values": {"formation_energy_eV_per_atom": -0.633, "energy_above_hull_meV_per_atom": 48, "cohesive_energy_eV_per_atom": 2.97, "band_gap_eV": 0.0, "states_at_fermi_level_per_eV_per_atom": 0.06, "unenhanced_sommerfeld_coefficient_mJ_per_K2_per_mol_of_atoms": 0.15, "density_g_per_cm3": 3.59, "volume_Å3_per_atom": 30.61, "magnetic_order": "none", "formation_energy_with_spin_orbit_eV_per_atom": -0.634, "band_gap_with_spin_orbit_eV": 0.0, "states_at_fermi_level_with_spin_orbit_per_eV_per_atom": 0.06, "dimensions_of_bonding": 3, "is_polar": false, "nearest_neighbours_Å": {"Ca–Zn": 3.23, "Ca–Sn": 3.25}, "neighbours": {"Ca1": "1 Zn at 3.23 Å, 4 Sn (3 at 3.25 and 1 at 3.26 Å) and 6 Ca (3 at 3.77 and 3 at 3.81 Å)", "Ca2": "3 Zn at 3.26 Å, 4 Sn (1 at 3.26 and 3 at 3.29 Å) and 6 Ca (3 at 3.74 and 3 at 3.77 Å)", "Zn": "8 Ca (2 at 3.23 and 6 at 3.26 Å) [cube]", "Sn": "8 Ca (3 at 3.25, 2 at 3.26 and 3 at 3.29 Å) [cube]"}, "shortest_distances_of_other_pairs_Å": {"Zn–Sn": 3.79}, "lowest_mixture_of_other_formulas": [{"formula": "Ca2Sn", "space_group": "Pnma", "share_of_atoms": 0.786, "formation_energy_eV_per_atom": -0.766, "structure_is_from": "the Materials Project"}, {"formula": "CaZn5", "space_group": "P6/mmm", "share_of_atoms": 0.143, "formation_energy_eV_per_atom": -0.263, "structure_is_from": "the Materials Project"}, {"formula": "CaZnSn", "space_group": "P6_3mc", "share_of_atoms": 0.071, "formation_energy_eV_per_atom": -0.59, "structure_is_from": "the Materials Project"}], "energy_above_that_mixture_meV_per_atom": 48}, "notes_on_the_results": {"notes": ["The relaxed crystal is itself among the listed phases, one from Alexandria.", "No moments survive from a start with parallel spins.", "It has no gap, as the valence and conduction bands overlap, by at least 0.23 eV.", "With spin–orbit coupling it has no gap, as the valence and conduction bands overlap by at least 0.24 eV. Without it there is none, as they overlap by at least 0.23 eV. The two overlaps come from different k-points, so a change in them needn't all be the coupling's."]}, "run_times": {"relaxation_and_ground_state": ["The learned potential PET-MAD, first guess at the structure, which DFT may not use (7 atoms): 14 s on 4 vCPUs (AMD EPYC).", "r²SCAN single point, 5 runs (7 atoms): from 8 s (49 k-points, spin-polarised) to 12 s (196 k-points, spin-polarised, light settings) on 4 vCPUs (AMD EPYC), summing to 50 s.", "r²SCAN relaxation (7 atoms, 108 k-points, 6 steps): 10 s on 4 vCPUs (AMD EPYC).", "r²SCAN single point with band energies, 2 runs (7 atoms, 242 k-points): 10 s (bands at 150 k-points) and 22 s (bands at 396 k-points) on 16 vCPUs (AMD EPYC).", "r²SCAN single point with band energies (7 atoms, 242 k-points, bands at 16 k-points): 10 s on 4 vCPUs (AMD EPYC).", "r²SCAN single point with density of states (7 atoms, 108 k-points, 864-point k-mesh for the density of states): 13 s on 4 vCPUs (AMD EPYC).", "r²SCAN+SOC single point with density of states (7 atoms, 108 k-points, 864-point k-mesh for the density of states): 35 s on 16 vCPUs (AMD EPYC).", "r²SCAN+SOC single point with band energies (7 atoms, 108 k-points, bands at 10 k-points): 7 s on 16 vCPUs (AMD EPYC).", "Together these used 26 vCPU-minutes."]}}